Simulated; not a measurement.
{"formula": "BaSrIr2N2", "space_group": "P-4m2", "property": "band gap", "method": {"name": "HSE06, without phonons or spin–orbit coupling, but for the values that name the coupling", "program": "dft", "known_error": "In our tests HSE06 closed several narrow gaps, of up to 0.3 eV, and an optical one of 0.75 eV. A zero can also be false where the real crystal has a lower symmetry."}, "notes": ["The calculation keeps the crystal's symmetry, so it could miss a gap that needs orbitals or charges to order, or atoms to pair."], "structure": {"cell": {"a": 3.765, "c": 8.302}, "sites": [["Ba", "1a", 0, 0, 0], ["Sr", "1d", 0, 0, 0.5], ["Ir", "2f", 0.5, 0.5, 0.2654], ["N", "2g", 0, 0.5, 0.2654]], "relaxed_in": "r²SCAN", "starting_structure": "a calculated one from the Open Quantum Materials Database"}, "values": {"band_gap_eV": 0.0, "band_gap_with_spin_orbit_eV": 0.0}, "ground_state": {"method": "r²SCAN", "program": "dft", "energy_above_hull_meV_per_atom": 20, "band_gap_eV": 0.0, "band_gap_with_spin_orbit_eV": 0.0, "magnetic_order": "none"}, "notes_on_the_results": {"notes": ["When HSE06 is made self-consistent with spin–orbit coupling, there is still no gap."]}, "run_times": {"this_property": ["HSE06 single point with band energies (6 atoms, 128 k-points, bands at 5 k-points): 18 s on 16 vCPUs (AMD EPYC).", "HSE06 single point (6 atoms, 128 k-points): 13 s on 16 vCPUs (AMD EPYC).", "r²SCAN+SOC single point with band energies (6 atoms, 256 k-points, with a search for the band edges over many further k-points): 10 s on 16 vCPUs (AMD EPYC).", "HSE06+SOC single point with band energies (6 atoms, 128 k-points, bands at 2 k-points): 1.7 min on 16 vCPUs (AMD EPYC).", "Together these used 38 vCPU-minutes."]}}